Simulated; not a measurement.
{"formula": "MnAuTe2", "space_group": "P2_1/m", "property": "electric field gradients and quadrupole couplings", "method": {"name": "r²SCAN+rVV10", "program": "dft", "known_error": "These runs use the DFT code's usual PAW data, as the ground state did."}, "notes": ["The gradients are for atoms at rest. Vzz is the tensor's principal value of largest size. A coupling is the size of eQVzz/h, for the isotope's tabulated quadrupole moment Q (Stone, IAEA, INDC(NDS)-0833, 2021). A site's number counts its element's sites in the structure's order.", "Spin–orbit coupling is left out, which can move the gradients at and beside Au and Te. In our tests it moved some heavy elements' by next to nothing, and Bi's in Bi₂Se₃ by over half.", "The gradients are those of the magnetic state, whose order, uneven filling of the orbitals or slight distortion can give a site a gradient or an asymmetry that the structure's symmetry forbids. Where it makes a site's atoms differ, the largest is given. An NQR line leaves out the hyperfine field of that order, which would split it.", "The remaining notes are on the crystal's structure and ground state.", "r²SCAN+rVV10 can give a metal moments that are too large, or that the real one lacks, and can choose the wrong order."], "caution": "Some of these results are doubtful; see the notes after them.", "structure": {"cell": {"a": 6.873, "b": 4.008, "c": 8.56, "beta": 108.59}, "sites": [["Mn", "2e", 0.2441, 0.25, 0.0096], ["Au", "2e", 0.8334, 0.25, 0.495], ["Te", "2e", 0.6628, 0.25, 0.1779], ["Te", "2e", 0.8467, 0.25, 0.8019]], "relaxed_in": "r²SCAN+rVV10", "starting_structure": "a calculated one from the Alexandria database"}, "values": {"sites": {"Mn": {"Vzz_1e21_V_per_m2": -0.31, "asymmetry": 0.43, "isotope": "55Mn", "quadrupole_coupling_size_MHz": 2.51, "highest_NQR_line_MHz": 0.728}, "Au": {"Vzz_1e21_V_per_m2": -34.0, "asymmetry": 0.2, "Vzz_axis": "towards a neighbouring Te", "isotope": "197Au", "quadrupole_coupling_size_MHz": 450, "highest_NQR_line_MHz": 226}, "Te1": {"Vzz_1e21_V_per_m2": 8.59, "asymmetry": 0.06}, "Te2": {"Vzz_1e21_V_per_m2": 7.13, "asymmetry": 0.39}}}, "ground_state": {"method": "r²SCAN+rVV10", "program": "dft", "energy_above_hull_meV_per_atom": 108, "magnetic_order": "antiferromagnetic"}, "notes_on_the_results": {"notes": ["By Löwdin's projections in the DFT code, Au's d orbitals hold 9.77 electrons, and dxy + dx²−y² − (dxz + dyz)/2 − dz² is +0.15, with z along the axis of Vzz. These counts move charge from anions to cations, so they compare only between sites with like neighbours, and to about 0.03 electron. A positive imbalance makes Vzz more positive, but uneven p orbitals, which aren't counted, often outweigh it.", "The gradient at Au is less sure than the known error says. Those of linear gold(I) were 11 to 38% too small, and those of square-planar gold(III) up to 1.9 mm/s off, most of all where the measured one is near zero.", "At Mn, Te1 and Te2, a coarser mesh of k-points may change the gradient by up to a quarter, or by 0.04 × 10²¹ V/m² where it is small."]}, "run_times": {"this_property": ["r²SCAN+rVV10 single point with electric field gradients (16 atoms, 420 k-points, spin-polarised): 2.3 min on 16 vCPUs (Intel Xeon).", "r²SCAN+rVV10 single point with electric field gradients on a coarser k-mesh as a check (16 atoms, 192 k-points, spin-polarised): 38 s on 16 vCPUs (Intel Xeon).", "r²SCAN+rVV10 single point (16 atoms, 192 k-points, spin-polarised): 2.5 min on 16 vCPUs (Intel Xeon).", "Together these used 87 vCPU-minutes."]}}